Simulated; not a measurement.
{"formula": "ScPdAg2", "space_group": "F-43m", "property": "Bader charges", "method": {"name": "r²SCAN, with Bader's analysis of the density", "program": "our DFT code", "known_error": "In our tests on over 100 crystals, our DFT code's and VASP's mean charges of an element differed by 0.01 e in the median, and by about 0.3 e at most, in perchlorates, where our DFT code's match a calculation with all the electrons."}, "notes": ["Sites are numbered by element in the order of the structure's list, and are given only where an element's atoms differ by 0.05 e or more.", "A Bader charge is not an oxidation state: in a salt it's usually smaller, and in an alloy it also counts how the atoms share the space.", "Our own script averages the atoms' charges, and gives any maximum of the density on a bond between two like atoms of a non-metal or metalloid to those atoms.", "Electrons between the atoms, as in an electride, count as an atom's unless the density has a maximum there."], "values": {"mean_charges_e": {"Sc": 1.65, "Pd": -0.89, "Ag": -0.38}, "charges_of_unlike_sites_e": {"Ag1": -0.25, "Ag2": -0.51}, "mean_basin_volumes_Å3": {"Sc": 10.9, "Pd": 21.1, "Ag": 19.0}}, "structure": {"cell": {"a": 6.538}, "sites": [["Sc", "4a", 0, 0, 0], ["Pd", "4c", 0.25, 0.25, 0.25], ["Ag", "4b", 0.5, 0.5, 0.5], ["Ag", "4d", 0.75, 0.75, 0.75]], "relaxed_in": "r²SCAN", "starting_structure": "a calculated one from the Open Quantum Materials Database"}, "ground_state": {"method": "r²SCAN", "program": "our DFT code", "energy_above_hull_meV_per_atom": 80, "magnetic_order": "none"}, "run_times": {"this_property": ["Our DFT code, r²SCAN single point with Bader charges (4 atoms, 15×15×15 k-mesh): 10 s on 4 vCPUs (Intel Xeon)."]}}